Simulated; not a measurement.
{"formula": "C4H8BF4N5", "space_group": "P-1", "property": "orbital make-up of the electronic states", "method": {"name": "r²SCAN+rVV10, with Löwdin's projections of the states", "program": "our DFT code", "known_error": "In our tests on 61 crystals, our DFT code and VASP agreed within 0.05 eV on a centre and 1 point on a share nine times in ten, but another choice of orbitals often changes a share by 10 to 60% of itself, and typically moves a centre by 0.1 eV, or by 0.3 for an early metal's d and 0.7 for a metal's p."}, "notes": ["Our DFT code projects the states on free atoms' orbitals, made orthogonal by Löwdin's method, and our own script averages over energy, so counts and shares are approximate.", "A shell's centre is the mean energy of the middle 80% of its filled states, over all its element's atoms, and its marks are the means around their 10% and 90% points. Its count includes its share of the bonds, so a formally empty shell has one too.", "Energies are from the valence-band top, and states are counted down to −12 eV. A shell may have gaps between its marks, so its centre is a mean and needn't be a level. Weight in a distant band can pull a mark far out, and the centre too.", "The shares of the highest filled and the lowest empty state are means over any states that are degenerate with them. Those within 0.3 eV can differ, since a flatter band nearby can outweigh that state.", "The rest of the states lies in shells that aren't named, such as most elements' outer s, or in no orbital, as between the atoms.", "The remaining notes are on the crystal's structure and ground state.", "In a crystal of molecules, the gap in r²SCAN+rVV10 was typically 35 to 45% narrower than by G₀W₀ in our tests."], "caution": "Some of these results are doubtful; see the notes after them.", "values": {"filled_shells": {"C 2p": {"electrons_per_atom": 2.3, "centre_eV": -5.36, "lower_mark_eV": -9.4, "upper_mark_eV": -2.9}, "H 1s": {"electrons_per_atom": 0.6, "centre_eV": -6.32, "lower_mark_eV": -10.3, "upper_mark_eV": -3.2}, "B 2p": {"electrons_per_atom": 0.8, "centre_eV": -6.2, "lower_mark_eV": -6.8, "upper_mark_eV": -5.2}, "N 2p": {"electrons_per_atom": 3.9, "centre_eV": -4.53, "lower_mark_eV": -9.9, "upper_mark_eV": -0.4}, "F 2p": {"electrons_per_atom": 5.6, "centre_eV": -4.0, "lower_mark_eV": -6.9, "upper_mark_eV": -2.4}}, "shares_within_0.3_eV_of_the_valence_band_top_percent": {"N 2p": 97, "C 2p": 1, "F 2p": 1, "the rest": 2}, "shares_within_0.3_eV_of_the_conduction_band_bottom_percent": {"C 2p": 56, "N 2p": 33, "H 1s": 7, "the rest": 4}, "shares_of_the_highest_filled_state_percent": {"N 2p": 97, "C 2p": 1, "F 2p": 1, "the rest": 2}, "shares_of_the_lowest_empty_state_percent": {"C 2p": 56, "N 2p": 33, "H 1s": 6, "the rest": 4}}, "structure": {"cell": {"a": 6.703, "b": 8.257, "c": 8.269, "alpha": 62.7, "beta": 84.5, "gamma": 81.68}, "sites": [["C", "2i", 0.0175, 0.282, 0.4325], ["C", "2i", 0.1316, 0.8325, 0.7356], ["C", "2i", 0.1213, 0.8619, 0.8998], ["C", "2i", 0.2677, 0.8566, 0.4638], ["H", "2i", -0.0349, 0.8912, 0.9375], ["H", "2i", 0.12, 0.3081, 0.1768], ["H", "2i", 0.1723, 0.3759, 0.5618], ["H", "2i", 0.1863, 0.7374, 1.0137], ["H", "2i", 0.2068, 0.9737, 0.8755], ["H", "2i", 0.2765, 0.4089, 0.349], ["H", "2i", 0.4198, 0.8923, 0.2278], ["H", "2i", 0.5213, 0.9814, 0.3552], ["B", "2i", 0.3536, 0.3681, 0.8705], ["N", "2i", 0.0138, 0.2572, 0.2798], ["N", "2i", 0.124, 0.7749, 0.4371], ["N", "2i", 0.1676, 0.3607, 0.4473], ["N", "2i", 0.2735, 0.8918, 0.6103], ["N", "2i", 0.4135, 0.9146, 0.3389], ["F", "2i", 0.1802, 0.366, 0.7884], ["F", "2i", 0.2919, 0.4253, 1.0064], ["F", "2i", 0.4552, 0.1911, 0.9506], ["F", "2i", 0.5235, 0.5099, 0.2606]], "relaxed_in": "r²SCAN+rVV10", "starting_structure": "a measured one from the Crystallography Open Database"}, "ground_state": {"method": "r²SCAN+rVV10", "program": "our DFT code", "energy_above_hull_meV_per_atom": 63, "magnetic_order": "none"}, "notes_on_the_results": {"notes": ["What a shell has below the lowest energy that is counted, as in the 2s bands of N, O and F, is left out, so its count can be short. That limit may run through a band here, so the marks and centres of H 1s may depend on it.", "The remaining notes are on the crystal's structure and ground state.", "Its volume ends 9% smaller than in the measured structure from which it began. The calculation leaves out thermal and zero-point expansion."]}, "run_times": {"this_property": ["Our DFT code, r²SCAN+rVV10 single point with density of states (44 atoms, 4×4×4 k-mesh, 576-point k-mesh for the density of states): 63 s on 16 vCPUs (AMD EPYC)."]}}